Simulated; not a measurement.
{"material": "amorphous Sn₀.₇Zr₀.₃O₂ on Si", "family": "amorphous insulators on silicon, germanium and other cubic channels", "design": {"channel": "Si", "host": "Sn", "guest": "Zr", "share": 0.3, "nitrogen": 0}, "what": "one periodic stack of amorphous Sn₀.₇Zr₀.₃O₂ and Si(001), with two interfaces", "formula": "Sn28Zr12O96Si88", "method": "A stack is periodic, with two abrupt interfaces on Si(001), and has no native oxide, interlayer, hydrogen or fixed charge. The insulator has just enough extra anions to take the electrons of the faces' cut bonds. The insulator was melted and quenched between the faces by the learned potential PET-MAD, with every mass set to 25 u, under restraints that keep the channel whole, its back bonds free of anions, the anions apart and the film unpolarised. Then r²SCAN relaxed it for up to about eight steps at one k-point, with the channel's inner planes held, and lined up the two sides by the potentials at their atoms. The insulator's edges are medians over 6 cells of the glass alone, which PET-MAD quenched and r²SCAN relaxed. They are from PBE0 with 1/ε∞ of exact exchange, in one snapshot of PET-MAD's zero-point and 300 K vibrations. The channel's edges are HSE06's at r²SCAN's lattice, with the valence edge raised as spin–orbit coupling raises r²SCAN's. The code is our DFT code, but for the channel's lattice and spin–orbit shift and the glass's ε∞, which are VASP's.", "check_against_measurements": {"summary": "This method failed its check, against internal photoemission from one group on 12 channels and photoemission from seven groups on silicon. Between channels, a change in the insulator's conduction edge over the channel's valence edge was 0.68 eV off (root mean square), where 0.5 was allowed and predicting no change gives 0.70. A change of insulator was 0.69 eV off for electrons, against 0.64, and 0.87 for holes, against 0.92. Without silica, both were about twice as far off as predicting no change. Against internal photoemission, the conduction edges of insulators other than silica lay 0.5 eV too low on silicon, on average, and 0.5 eV too high on germanium. Barriers for holes were 0.7 eV too high on average, and Al₂O₃'s and HfO₂'s on silicon 0.9 to 2.3 eV too high. Nine of the alloy channels weren't compared, SiGe among them. The channel's gap, which the barrier for electrons subtracts, is unchecked, as are the density, the permittivity and the bonds.", "properties": {}}, "caveats": ["The potential feels no long-range field, and it sets where the ions near the interface end up, and so the interface's dipole. Melting eight pairs again in r²SCAN moved their mean barriers by up to 0.7 eV, and the standard errors leave that out.", "A stack has a gap if r²SCAN gives it over 0.3 eV at its one k-point. The others are averaged in, and the mean is unsound if they are the majority.", "By our own rule, a cell is partly crystallised if its cations' strongest Bragg peak is over half a perfect crystal's. Glassy ones have 0.15 to 0.4 of it, and some lie between.", "The hybrid's gaps of these glasses can miss those of real films by about 2 eV either way. Silica's is 9.9 eV against a measured 8.9 (Afanas'ev and Stesmans, 2000)."], "this_stack": {"electron_barrier_ev": null, "hole_barrier_ev": null, "r2scan_gap_at_one_k_point_ev": 0.096}, "mean_of_all_stacks": {"electron_barrier_ev": null, "hole_barrier_ev": null, "percent_with_a_gap": 10.0}, "partly_crystallised": false, "strongest_bragg_peak_of_the_cations": 0.299, "mean_atom_of_the_channel_faces": {"bonds_to_insulator_anions": 2.0, "bonds_to_insulator_cations": 0.0, "bonds_along_the_face": 0.0, "share_with_under_four_bonds": 0.0}, "largest_force_left_ev_angstrom": 0.057, "quench_ps": 14.4, "structure_from_learned_potential": {"lattice_angstrom": [[10.88, 0.0, 0.0], [0.0, 10.88, 0.0], [0.0, 0.0, 31.126]], "sites_fractional": [["Si", 0.9903, 0.9763, 0.4316], ["Si", 0.266, 0.2881, 0.4423], ["Si", 0.9742, 0.4729, 0.4381], ["Si", 0.2787, 0.7722, 0.4362], ["Si", 0.4748, 0.9957, 0.4418], ["Si", 0.7758, 0.2541, 0.4395], ["Si", 0.4817, 0.4927, 0.4382], ["Si", 0.77, 0.7803, 0.4403], ["Si", 0.1248, 0.3803, 0.3935], ["Si", 0.368, 0.1359, 0.3972], ["Si", 0.1294, 0.8662, 0.3909], ["Si", 0.3788, 0.6274, 0.3911], ["Si", 0.6285, 0.3734, 0.3984], ["Si", 0.8791, 0.1225, 0.3913], ["Si", 0.6256, 0.8871, 0.3968], ["Si", 0.8674, 0.6238, 0.3966], ["Si", 0.0042, 0.2512, 0.3496], ["Si", 0.2515, 0.0036, 0.3507], ["Si", 0.9969, 0.7425, 0.3503], ["Si", 0.2498, 0.5027, 0.3493], ["Si", 0.501, 0.2516, 0.3523], ["Si", 0.749, 0.0016, 0.3493], ["Si", 0.5063, 0.7561, 0.3505], ["Si", 0.747, 0.4991, 0.3514], ["Si", 0.125, 0.125, 0.3058], ["Si", 0.375, 0.375, 0.3058], ["Si", 0.125, 0.625, 0.3058], ["Si", 0.375, 0.875, 0.3058], ["Si", 0.625, 0.125, 0.3058], ["Si", 0.875, 0.375, 0.3058], ["Si", 0.625, 0.625, 0.3058], ["Si", 0.875, 0.875, 0.3058], ["Si", 0.0, 0.0, 0.2621], ["Si", 0.25, 0.25, 0.2621], ["Si", 0.0, 0.5, 0.2621], ["Si", 0.25, 0.75, 0.2621], ["Si", 0.5, 0.0, 0.2621], ["Si", 0.75, 0.25, 0.2621], ["Si", 0.5, 0.5, 0.2621], ["Si", 0.75, 0.75, 0.2621], ["Si", 0.125, 0.375, 0.2185], ["Si", 0.375, 0.125, 0.2185], ["Si", 0.125, 0.875, 0.2185], ["Si", 0.375, 0.625, 0.2185], ["Si", 0.625, 0.375, 0.2185], ["Si", 0.875, 0.125, 0.2185], ["Si", 0.625, 0.875, 0.2185], ["Si", 0.875, 0.625, 0.2185], ["Si", 0.0, 0.25, 0.1748], ["Si", 0.25, 0.0, 0.1748], ["Si", 0.0, 0.75, 0.1748], ["Si", 0.25, 0.5, 0.1748], ["Si", 0.5, 0.25, 0.1748], ["Si", 0.75, 0.0, 0.1748], ["Si", 0.5, 0.75, 0.1748], ["Si", 0.75, 0.5, 0.1748], ["Si", 0.125, 0.125, 0.1311], ["Si", 0.375, 0.375, 0.1311], ["Si", 0.125, 0.625, 0.1311], ["Si", 0.375, 0.875, 0.1311], ["Si", 0.625, 0.125, 0.1311], ["Si", 0.875, 0.375, 0.1311], ["Si", 0.625, 0.625, 0.1311], ["Si", 0.875, 0.875, 0.1311], ["Si", 0.0027, 0.9955, 0.0887], ["Si", 0.2483, 0.2539, 0.0887], ["Si", 0.0002, 0.499, 0.0862], ["Si", 0.2561, 0.7417, 0.0854], ["Si", 0.5058, 0.997, 0.0849], ["Si", 0.7486, 0.2495, 0.0852], ["Si", 0.5006, 0.4979, 0.0834], ["Si", 0.7434, 0.7573, 0.0863], ["Si", 0.1275, 0.374, 0.0421], ["Si", 0.3767, 0.1306, 0.0474], ["Si", 0.1235, 0.8645, 0.0456], ["Si", 0.3755, 0.6213, 0.0354], ["Si", 0.6271, 0.3703, 0.0375], ["Si", 0.8786, 0.1189, 0.0454], ["Si", 0.6307, 0.8811, 0.0346], ["Si", 0.8673, 0.6257, 0.0466], ["Si", 0.0229, 0.2208, 0.0021], ["Si", 0.2331, 0.0155, 0.0088], ["Si", 0.9818, 0.7538, 0.0016], ["Si", 0.2689, 0.4632, 0.9921], ["Si", 0.4797, 0.2556, 0.9952], ["Si", 0.8008, 0.9836, 0.991], ["Si", 0.5231, 0.7314, 0.9897], ["Si", 0.7348, 0.5257, 0.9974], ["O", 0.7439, 0.2922, 0.5703], ["O", 0.1758, 0.4843, 0.8608], ["Sn", 0.1315, 0.8627, 0.8624], ["Zr", 0.9551, 0.104, 0.6858], ["O", 0.4151, 0.2127, 0.8708], ["O", 0.5846, 0.1316, 0.6896], ["O", 0.2104, 0.2509, 0.4885], ["O", 0.1124, 0.6097, 0.6615], ["Zr", 0.5175, 0.6874, 0.7159], ["O", 0.0405, 0.6657, 0.9666], ["O", 0.045, 0.3899, 0.5604], ["O", 0.9691, 0.2545, 0.9558], ["O", 0.798, 0.9703, 0.6918], ["O", 0.8069, 0.39, 0.8331], ["O", 0.5776, 0.5003, 0.7276], ["O", 0.0431, 0.2436, 0.6421], ["O", 0.4102, 0.5963, 0.8645], ["O", 0.8834, 0.9687, 0.5246], ["O", 0.8152, 0.1814, 0.6465], ["O", 0.2061, 0.1364, 0.5621], ["Sn", 0.7582, 0.5357, 0.7434], ["O", 0.9957, 0.7392, 0.8785], ["Sn", 0.9107, 0.3138, 0.6043], ["O", 0.2186, 0.7365, 0.9043], ["Sn", 0.7711, 0.4708, 0.8939], ["O", 0.7388, 0.3302, 0.7447], ["O", 0.8032, 0.0579, 0.9467], ["O", 0.8846, 0.3547, 0.4477], ["O", 0.8698, 0.4977, 0.6012], ["O", 0.357, 0.9411, 0.5764], ["O", 0.6962, 0.7172, 0.7394], ["O", 0.3692, 0.389, 0.8145], ["Zr", 0.456, 0.7803, 0.6161], ["Zr", 0.1157, 0.1056, 0.7741], ["O", 0.5636, 0.0233, 0.8829], ["O", 0.8149, 0.4909, 0.9562], ["O", 0.3919, 0.6618, 0.7641], ["O", 0.0985, 0.1895, 0.7172], ["O", 0.7267, 0.0477, 0.7821], ["O", 0.8886, 0.8618, 0.9843], ["O", 0.8239, 0.5231, 0.6852], ["O", 0.4151, 0.2681, 0.551], ["O", 0.7673, 0.9697, 0.593], ["O", 0.0768, 0.0357, 0.469], ["Sn", 0.2641, 0.5568, 0.6353], ["Sn", 0.683, 0.0346, 0.6456], ["O", 0.4989, 0.0427, 0.4912], ["O", 0.0331, 0.9995, 0.8864], ["Sn", 0.8453, 0.7155, 0.8413], ["O", 0.2082, 0.481, 0.9451], ["O", 0.1861, 0.7785, 0.7325], ["Sn", 0.5812, 0.3173, 0.7074], ["O", 0.0763, 0.9346, 0.576], ["O", 0.9329, 0.1778, 0.5566], ["Sn", 0.0883, 0.7889, 0.6747], ["Zr", 0.8248, 0.8873, 0.7526], ["O", 0.9512, 0.5095, 0.8814], ["Sn", 0.6087, 0.2029, 0.8872], ["O", 0.9274, 0.7714, 0.6342], ["O", 0.7072, 0.7537, 0.4855], ["Sn", 0.9023, 0.8379, 0.573], ["O", 0.459, 0.8693, 0.7254], ["Sn", 0.3996, 0.7629, 0.8866], ["O", 0.7909, 0.1619, 0.8662], ["O", 0.1718, 0.9532, 0.8068], ["O", 0.3814, 0.3835, 0.4479], ["O", 0.544, 0.5049, 0.5638], ["Sn", 0.6552, 0.6269, 0.5303], ["Sn", 0.568, 0.3356, 0.5852], ["O", 0.1223, 0.1093, 0.995], ["Sn", 0.4202, 0.2163, 0.8009], ["O", 0.3795, 0.3633, 0.9831], ["O", 0.4311, 0.2421, 0.7358], ["Sn", 0.2091, 0.2976, 0.6767], ["O", 0.3766, 0.884, 0.4429], ["O", 0.6197, 0.7113, 0.651], ["Zr", 0.3635, 0.6318, 0.5265], ["Sn", 0.0606, 0.6882, 0.769], ["O", 0.7609, 0.7087, 0.5768], ["Sn", 0.7919, 0.6405, 0.638], ["O", 0.0627, 0.9761, 0.6602], ["O", 0.2685, 0.3889, 0.6102], ["O", 0.5886, 0.1248, 0.5787], ["O", 0.3106, 0.6691, 0.5875], ["O", 0.0472, 0.2746, 0.8689], ["O", 0.9554, 0.8147, 0.8004], ["Sn", 0.4189, 0.0424, 0.6991], ["O", 0.8862, 0.8752, 0.4445], ["O", 0.0357, 0.5224, 0.4808], ["Zr", 0.2358, 0.303, 0.8718], ["O", 0.002, 0.7099, 0.544], ["O", 0.45, 0.0342, 0.7911], ["Sn", 0.9485, 0.5403, 0.5383], ["O", 0.3037, 0.125, 0.653], ["O", 0.7308, 0.8394, 0.8146], ["O", 0.9641, 0.248, 0.7894], ["O", 0.4841, 0.7813, 0.9426], ["O", 0.6382, 0.3624, 0.912], ["O", 0.5999, 0.2352, 0.8205], ["Zr", 0.3685, 0.0683, 0.9169], ["Sn", 0.2113, 0.9979, 0.6164], ["Zr", 0.3123, 0.5583, 0.8135], ["O", 0.7371, 0.1795, 0.4824], ["O", 0.3149, 0.9715, 0.9689], ["O", 0.113, 0.5124, 0.7817], ["O", 0.511, 0.1731, 0.9523], ["O", 0.4665, 0.8219, 0.8277], ["O", 0.6262, 0.6229, 0.9834], ["Sn", 0.0528, 0.0607, 0.5305], ["O", 0.5513, 0.3626, 0.647], ["Sn", 0.2243, 0.3297, 0.5496], ["O", 0.9601, 0.0207, 0.748], ["Zr", 0.3218, 0.861, 0.7757], ["O", 0.2753, 0.484, 0.5241], ["Sn", 0.997, 0.4129, 0.8248], ["Zr", 0.9413, 0.1404, 0.9049], ["Zr", 0.7607, 0.1115, 0.5431], ["O", 0.8822, 0.5836, 0.79], ["O", 0.7169, 0.6338, 0.8742], ["O", 0.9509, 0.7578, 0.7201], ["O", 0.5111, 0.5744, 0.4812], ["Sn", 0.4279, 0.0852, 0.5485], ["O", 0.5145, 0.9461, 0.6452], ["O", 0.2302, 0.1811, 0.9189], ["O", 0.5142, 0.7414, 0.5536], ["Sn", 0.5937, 0.9599, 0.8227], ["O", 0.7859, 0.5143, 0.511], ["O", 0.271, 0.0226, 0.7384], ["O", 0.4049, 0.642, 0.6641], ["Sn", 0.0979, 0.5962, 0.9107], ["O", 0.2296, 0.2058, 0.8134], ["O", 0.3099, 0.9316, 0.8791], ["O", 0.2052, 0.7295, 0.8164], ["O", 0.2607, 0.8434, 0.6465], ["Sn", 0.7787, 0.224, 0.8006], ["O", 0.258, 0.7204, 0.4837]]}, "structure_after_r2scan": {"lattice_angstrom": [[10.88, 0.0, 0.0], [0.0, 10.88, 0.0], [0.0, 0.0, 31.126]], "sites_fractional": [["Si", 0.9901, 0.9767, 0.4327], ["Si", 0.2665, 0.2889, 0.4436], ["Si", 0.9736, 0.4746, 0.4391], ["Si", 0.2783, 0.7729, 0.4372], ["Si", 0.4738, 0.9955, 0.4424], ["Si", 0.7757, 0.2568, 0.4399], ["Si", 0.4801, 0.494, 0.4391], ["Si", 0.7698, 0.7823, 0.441], ["Si", 0.1248, 0.3808, 0.3943], ["Si", 0.3676, 0.1362, 0.3975], ["Si", 0.13, 0.8674, 0.3917], ["Si", 0.378, 0.6288, 0.3918], ["Si", 0.6276, 0.3753, 0.399], ["Si", 0.8791, 0.1237, 0.3922], ["Si", 0.6249, 0.8878, 0.3969], ["Si", 0.8677, 0.6253, 0.3968], ["Si", 0.0043, 0.2513, 0.3503], ["Si", 0.2516, 0.0035, 0.3513], ["Si", 0.9976, 0.7437, 0.3509], ["Si", 0.2501, 0.5028, 0.35], ["Si", 0.5011, 0.2523, 0.3528], ["Si", 0.7497, 0.0022, 0.3501], ["Si", 0.506, 0.7559, 0.3511], ["Si", 0.7475, 0.4995, 0.3519], ["Si", 0.125, 0.125, 0.3058], ["Si", 0.375, 0.375, 0.3058], ["Si", 0.125, 0.625, 0.3058], ["Si", 0.375, 0.875, 0.3058], ["Si", 0.625, 0.125, 0.3058], ["Si", 0.875, 0.375, 0.3058], ["Si", 0.625, 0.625, 0.3058], ["Si", 0.875, 0.875, 0.3058], ["Si", 0.0, 0.0, 0.2621], ["Si", 0.25, 0.25, 0.2621], ["Si", 0.0, 0.5, 0.2621], ["Si", 0.25, 0.75, 0.2621], ["Si", 0.5, 0.0, 0.2621], ["Si", 0.75, 0.25, 0.2621], ["Si", 0.5, 0.5, 0.2621], ["Si", 0.75, 0.75, 0.2621], ["Si", 0.125, 0.375, 0.2185], ["Si", 0.375, 0.125, 0.2185], ["Si", 0.125, 0.875, 0.2185], ["Si", 0.375, 0.625, 0.2185], ["Si", 0.625, 0.375, 0.2185], ["Si", 0.875, 0.125, 0.2185], ["Si", 0.625, 0.875, 0.2185], ["Si", 0.875, 0.625, 0.2185], ["Si", 0.0, 0.25, 0.1748], ["Si", 0.25, 0.0, 0.1748], ["Si", 0.0, 0.75, 0.1748], ["Si", 0.25, 0.5, 0.1748], ["Si", 0.5, 0.25, 0.1748], ["Si", 0.75, 0.0, 0.1748], ["Si", 0.5, 0.75, 0.1748], ["Si", 0.75, 0.5, 0.1748], ["Si", 0.125, 0.125, 0.1311], ["Si", 0.375, 0.375, 0.1311], ["Si", 0.125, 0.625, 0.1311], ["Si", 0.375, 0.875, 0.1311], ["Si", 0.625, 0.125, 0.1311], ["Si", 0.875, 0.375, 0.1311], ["Si", 0.625, 0.625, 0.1311], ["Si", 0.875, 0.875, 0.1311], ["Si", 0.0033, 0.9944, 0.0893], ["Si", 0.2481, 0.2545, 0.0889], ["Si", 0.0003, 0.4986, 0.0867], ["Si", 0.2564, 0.7407, 0.0859], ["Si", 0.5058, 0.9971, 0.0853], ["Si", 0.7487, 0.2486, 0.0861], ["Si", 0.4988, 0.4982, 0.0834], ["Si", 0.7432, 0.7567, 0.0867], ["Si", 0.1242, 0.3724, 0.0418], ["Si", 0.3763, 0.1303, 0.048], ["Si", 0.1243, 0.8631, 0.0464], ["Si", 0.3721, 0.6205, 0.0346], ["Si", 0.6264, 0.3696, 0.0387], ["Si", 0.8758, 0.1157, 0.0466], ["Si", 0.6279, 0.8789, 0.0347], ["Si", 0.867, 0.6241, 0.0474], ["Si", 0.0208, 0.2153, 0.0046], ["Si", 0.2333, 0.0143, 0.0108], ["Si", 0.982, 0.7528, 0.0038], ["Si", 0.265, 0.4611, 0.9927], ["Si", 0.4779, 0.2584, 0.9975], ["Si", 0.7971, 0.9777, 0.9945], ["Si", 0.5215, 0.7287, 0.9908], ["Si", 0.7328, 0.5244, 0.9995], ["O", 0.7396, 0.2954, 0.5711], ["O", 0.1725, 0.4845, 0.8604], ["Sn", 0.1265, 0.8681, 0.8643], ["Zr", 0.9508, 0.1142, 0.6875], ["O", 0.4024, 0.2305, 0.8721], ["O", 0.5824, 0.142, 0.6896], ["O", 0.2114, 0.2512, 0.4901], ["O", 0.1093, 0.6188, 0.6644], ["Zr", 0.5091, 0.7005, 0.718], ["O", 0.0421, 0.6647, 0.9683], ["O", 0.0399, 0.3931, 0.5614], ["O", 0.9651, 0.2484, 0.958], ["O", 0.7932, 0.9813, 0.6937], ["O", 0.8054, 0.4007, 0.8349], ["O", 0.5701, 0.5119, 0.7271], ["O", 0.0386, 0.2517, 0.6434], ["O", 0.4045, 0.6018, 0.8631], ["O", 0.879, 0.972, 0.526], ["O", 0.8123, 0.189, 0.6477], ["O", 0.1951, 0.1435, 0.5653], ["Sn", 0.7486, 0.5488, 0.7448], ["O", 0.9928, 0.7393, 0.8781], ["Sn", 0.9057, 0.3173, 0.6045], ["O", 0.2151, 0.7372, 0.9053], ["Sn", 0.7685, 0.4795, 0.8962], ["O", 0.7291, 0.3422, 0.7471], ["O", 0.7958, 0.0508, 0.9491], ["O", 0.8835, 0.3576, 0.4494], ["O", 0.8654, 0.5009, 0.603], ["O", 0.3533, 0.9499, 0.5776], ["O", 0.6866, 0.7297, 0.7414], ["O", 0.3832, 0.4111, 0.8006], ["Zr", 0.4544, 0.7863, 0.6167], ["Zr", 0.112, 0.1199, 0.7765], ["O", 0.5537, 0.0369, 0.8842], ["O", 0.813, 0.486, 0.9583], ["O", 0.3847, 0.6772, 0.7649], ["O", 0.0937, 0.2045, 0.7189], ["O", 0.7194, 0.0611, 0.7839], ["O", 0.8889, 0.8596, 0.9857], ["O", 0.8184, 0.5349, 0.6874], ["O", 0.4099, 0.2704, 0.5539], ["O", 0.7649, 0.9749, 0.5947], ["O", 0.0755, 0.0354, 0.4709], ["Sn", 0.2594, 0.5645, 0.6377], ["Sn", 0.6787, 0.0409, 0.6466], ["O", 0.5005, 0.0458, 0.4916], ["O", 0.0235, 0.9996, 0.8891], ["Sn", 0.8377, 0.7278, 0.8424], ["O", 0.2051, 0.4708, 0.9437], ["O", 0.1772, 0.7915, 0.7344], ["Sn", 0.5742, 0.3275, 0.7085], ["O", 0.0725, 0.9383, 0.5769], ["O", 0.9278, 0.1802, 0.5581], ["Sn", 0.0816, 0.7983, 0.6763], ["Zr", 0.8197, 0.9019, 0.7545], ["O", 0.9512, 0.508, 0.8849], ["Sn", 0.5954, 0.2183, 0.8888], ["O", 0.9218, 0.7769, 0.6357], ["O", 0.705, 0.7573, 0.4861], ["Sn", 0.8991, 0.8419, 0.5743], ["O", 0.4538, 0.8853, 0.7283], ["Sn", 0.3952, 0.7657, 0.8876], ["O", 0.7783, 0.1742, 0.8695], ["O", 0.1672, 0.9688, 0.8102], ["O", 0.3809, 0.385, 0.4501], ["O", 0.5422, 0.5093, 0.5645], ["Sn", 0.6515, 0.6318, 0.5304], ["Sn", 0.565, 0.3409, 0.5859], ["O", 0.1195, 0.1037, 0.9968], ["Sn", 0.4097, 0.2323, 0.8024], ["O", 0.3783, 0.3647, 0.9838], ["O", 0.425, 0.2424, 0.735], ["Sn", 0.2037, 0.3032, 0.6758], ["O", 0.3762, 0.884, 0.4463], ["O", 0.6151, 0.7189, 0.6507], ["Zr", 0.3604, 0.6348, 0.5274], ["Sn", 0.0516, 0.6999, 0.7705], ["O", 0.7583, 0.7126, 0.577], ["Sn", 0.786, 0.6454, 0.6384], ["O", 0.0569, 0.986, 0.6613], ["O", 0.2588, 0.3954, 0.6122], ["O", 0.5857, 0.1281, 0.5796], ["O", 0.3089, 0.6722, 0.589], ["O", 0.0397, 0.2738, 0.8731], ["O", 0.949, 0.8277, 0.8021], ["Sn", 0.415, 0.0568, 0.7016], ["O", 0.8867, 0.8756, 0.4464], ["O", 0.033, 0.5262, 0.482], ["Zr", 0.2212, 0.3055, 0.8815], ["O", 0.0009, 0.712, 0.5471], ["O", 0.4398, 0.0488, 0.7945], ["Sn", 0.9454, 0.5441, 0.539], ["O", 0.2974, 0.1325, 0.6548], ["O", 0.7251, 0.855, 0.8171], ["O", 0.9582, 0.2552, 0.7926], ["O", 0.483, 0.7786, 0.943], ["O", 0.6239, 0.3815, 0.9103], ["O", 0.5907, 0.2463, 0.8223], ["Zr", 0.3682, 0.0687, 0.9199], ["Sn", 0.2062, 0.005, 0.6172], ["Zr", 0.3054, 0.5645, 0.8124], ["O", 0.7354, 0.1833, 0.483], ["O", 0.317, 0.971, 0.9705], ["O", 0.1003, 0.5243, 0.7841], ["O", 0.5107, 0.1801, 0.953], ["O", 0.4604, 0.8333, 0.8294], ["O", 0.6262, 0.6218, 0.9839], ["Sn", 0.048, 0.0647, 0.5317], ["O", 0.5488, 0.3713, 0.6476], ["Sn", 0.2194, 0.3331, 0.5508], ["O", 0.9563, 0.0332, 0.7499], ["Zr", 0.314, 0.8741, 0.7776], ["O", 0.2727, 0.4867, 0.5258], ["Sn", 0.9973, 0.4144, 0.8286], ["Zr", 0.9247, 0.1358, 0.909], ["Zr", 0.756, 0.1142, 0.5432], ["O", 0.8684, 0.5995, 0.7914], ["O", 0.7168, 0.6442, 0.8774], ["O", 0.9433, 0.7702, 0.7217], ["O", 0.508, 0.577, 0.4823], ["Sn", 0.4279, 0.0888, 0.5483], ["O", 0.5102, 0.952, 0.6472], ["O", 0.2284, 0.1797, 0.9256], ["O", 0.5114, 0.7461, 0.5547], ["Sn", 0.5847, 0.973, 0.8243], ["O", 0.7825, 0.5179, 0.5126], ["O", 0.2638, 0.0342, 0.7403], ["O", 0.3992, 0.653, 0.666], ["Sn", 0.0955, 0.5982, 0.9122], ["O", 0.2211, 0.2293, 0.8158], ["O", 0.304, 0.9349, 0.8817], ["O", 0.1978, 0.7418, 0.8169], ["O", 0.2527, 0.8508, 0.6473], ["Sn", 0.7703, 0.2367, 0.8032], ["O", 0.2536, 0.7198, 0.4845]]}, "definitions": "The barrier for holes is the channel's valence edge less the insulator's, and that for electrons is the insulator's conduction edge less the channel's. By our own rule, the glass's valence edge passes over one filled level for every 20 anions, which in oxides usually puts it 0.2 to 0.7 eV under the highest, and with nitrogen can put it further. Its conduction edge passes over up to as many empty levels that are spread over fewer than ten atoms.", "notes_on_the_results": {"why_null": "Most of this design's stacks have no gap, so charge can cross their interfaces and pin the line-up. The mean barriers are left null, as are those of each stack with no gap."}, "run_times": ["r²SCAN and HSE06 on the channel's crystal in our DFT code (8 atoms): 26 s on 16 vCPUs (Intel Xeon).", "melt, quench and vibrations of the glass with PET-MAD, 6 runs (108 atoms): 1,077 to 2,449 s each on 4 vCPUs (AMD EPYC, Intel Xeon).", "r²SCAN relaxation of the glass in our DFT code, 6 runs (108 atoms): 269 to 759 s each on 16 vCPUs (AMD EPYC, Intel Xeon).", "levels of the glass in our DFT code, once with HSE06 and twice with dielectric-dependent PBE0, 6 runs (108 atoms): 345 to 586 s each on 16 vCPUs (AMD EPYC, Intel Xeon).", "melt and quench of the insulator on the channel with PET-MAD, 10 runs (224 atoms): 591 to 1,166 s each on 16 vCPUs (AMD EPYC, Intel Xeon).", "r²SCAN relaxation of the stack in our DFT code, 10 runs (224 atoms): 145 to 538 s each on 16 vCPUs (AMD EPYC, Intel Xeon)."]}